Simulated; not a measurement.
{"formula": "AgIn2", "space_group": "I4/mcm", "property": "plasma frequency and Fermi velocity", "method": {"name": "r²SCAN", "program": "The DFT code and BoltzTraP2 26.3.1", "known_error": "In our tests on 28 metals, its plasma frequencies missed the measured ones by 13% in the median and were mostly too high, most of all in the magnets Fe and FeSn, at 1.7 and 2.6 times the measured."}, "notes": ["BoltzTraP2 interpolated the bands from 936 irreducible k-points. The sums over the Fermi surface are at 300 K, without spin–orbit coupling. The plasma frequency is Drude's, unscreened. All electrons are taken to have one mean free path λ, which isn't calculated. Correlations that make electrons heavier are left out.", "The remaining notes are on the crystal's structure and ground state.", "A real form can lie above another if it is made at high pressure or temperature. DFT can also misrank two forms, as r²SCAN puts rutile above anatase, and hcp Co above bcc."], "structure": {"cell": {"a": 6.896, "c": 5.656}, "sites": [["Ag", "4a", 0, 0, 0.25], ["In", "8h", 0.1548, 0.6548, 0]], "relaxed_in": "r²SCAN", "starting_structure": "a measured one from the Crystallography Open Database"}, "values": {"plasma_frequency_eV": 8.11, "rms_fermi_velocity_1e5_m_per_s": 12.4, "resistivity_times_mean_free_path_1e-16_ohm_m2": 9.86, "lowest_plasma_frequency_eV": 7.91, "highest_plasma_frequency_eV": 8.22, "resistivity_times_mean_free_path_along_best_axis_1e-16_ohm_m2": 9.73, "resistivity_times_mean_free_path_along_worst_axis_1e-16_ohm_m2": 10.1}, "ground_state": {"method": "r²SCAN", "program": "dft", "energy_above_hull_meV_per_atom": 19, "magnetic_order": "none"}, "notes_on_the_results": {"notes": ["The plasma frequency is 8.22 eV in the ab plane and 7.91 along c, with a root mean square of 8.11.", "The resistivity times λ is 9.73 × 10⁻¹⁶ Ω m² in the ab plane and 10.1 along c, with a harmonic mean of 9.86.", "The remaining notes are on the crystal's structure and ground state.", "The crystal lies 19 meV per atom above another structure of this formula, one built by analogy with a form of AuIn₂, in space group Fm-3m."]}, "run_times": {"this_property": ["r²SCAN single point with band energies, 2 runs (6 atoms, 7×7×7 k-mesh): 16 s (bands at 59 k-points) and 24 s (bands at 150 k-points) on 4 vCPUs (AMD EPYC).", "r²SCAN single point with band energies, 5 runs (6 atoms, 7×7×7 k-mesh): from 9 s (bands at 320 k-points) to 27 s (bands at 936 k-points) on 16 vCPUs, summing to 71 s.", "BoltzTraP2, band interpolation and Boltzmann transport, 4 runs (6 atoms, 7 bands): from 11 s (59 irreducible k-points) to 14 s (936 irreducible k-points) on 4 vCPUs (AMD EPYC), summing to 48 s.", "Together these used 25 vCPU-minutes."]}}